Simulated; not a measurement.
{"formula": "Ca3Pd4Sn2", "space_group": "C2/m", "property": "Bader charges", "method": {"name": "r²SCAN, with Bader's analysis of the density", "program": "our DFT code", "known_error": "In our tests on over 100 crystals, our DFT code's and VASP's mean charges of an element differed by 0.01 e in the median, and by about 0.3 e at most, in perchlorates, where our DFT code's match a calculation with all the electrons."}, "notes": ["Sites are numbered by element in the order of the structure's list, and are given only where an element's atoms differ by 0.05 e or more.", "A Bader charge is not an oxidation state: in a salt it's usually smaller, and in an alloy it also counts how the atoms share the space.", "Our own script averages the atoms' charges, and gives any maximum of the density on a bond between two like atoms of a non-metal or metalloid to those atoms.", "Electrons between the atoms, as in an electride, count as an atom's unless the density has a maximum there.", "The values leave out spin–orbit coupling."], "values": {"mean_charges_e": {"Ca": 1.41, "Pd": -0.98, "Sn": -0.15}, "charges_of_unlike_sites_e": {"Ca1": 1.46, "Ca2": 1.38, "Pd1": -1.07, "Pd2": -0.89}, "mean_basin_volumes_Å3": {"Ca": 14.7, "Pd": 26.0, "Sn": 28.0}}, "structure": {"cell": {"a": 10.351, "b": 4.535, "c": 8.771, "beta": 97.91}, "sites": [["Ca", "2a", 0, 0, 0], ["Ca", "4i", 0.3751, 0, 0.6117], ["Pd", "4i", 0.0876, 0, 0.6325], ["Pd", "4i", 0.2731, 0, 0.9132], ["Sn", "4i", 0.3186, 0, 0.2231]], "relaxed_in": "r²SCAN", "starting_structure": "a calculated one from the Alexandria database"}, "ground_state": {"method": "r²SCAN", "program": "our DFT code", "energy_above_hull_meV_per_atom": 48, "magnetic_order": "none"}, "run_times": {"this_property": ["Our DFT code, r²SCAN single point with Bader charges (9 atoms, 450 k-points): 14 s on 16 vCPUs (AMD EPYC)."]}}